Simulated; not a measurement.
{"formula": "LiCeO2", "space_group": "P2_1/c", "property": "band gap and magnetic moments under pressure", "method": {"name": "r²SCAN+U (U = 1 eV on Ce), from cells of slightly less and more volume with the shape and atoms relaxed, at 0 K", "program": "dft", "known_error": "In our tests of r²SCAN on nine mostly stiff crystals without moments, the gap's dE/d ln V was on average 1.0 eV from the measured one and its dE/dP 7 meV per GPa, though a soft crystal's error per GPa can be many times that, and those tests say nothing of a magnet's slopes."}, "notes": ["The remaining notes are on the crystal's structure and ground state.", "In our tests on UO₂, CeO₂ and CeF₃, the gap in r²SCAN+U was about 1 to 3 eV too narrow (against the measured gaps in Chen and Kaltsoyannis, J. Phys. Chem. C 126, 11426, 2022; Lukens et al., Chemical Science, 2023; and Itoh et al., Journal of Luminescence, 2009).", "r²SCAN+U can choose the wrong magnetic order, or give one to a crystal that really has none."], "caution": "The crystal's structure or ground state is in some doubt; see the notes after the results.", "values": {"gap_slope_with_pressure_meV_per_GPa": -38.9, "gap_slope_with_log_volume_eV": 4.13, "least_direct_gap_slope_with_log_volume_eV": 4.53, "log_moment_slope_with_log_volume": 0.06, "hydrostatic_bulk_modulus_GPa": 106}, "structure": {"cell": {"a": 5.815, "b": 6.126, "c": 5.837, "beta": 102.11}, "sites": [["Li", "4e", 0.1671, 0.1404, 0.1897], ["Ce", "4e", 0.2969, 0.5714, 0.1942], ["O", "4e", 0.0725, 0.6316, 0.7996], ["O", "4e", 0.4095, 0.2409, 0.9853]], "relaxed_in": "r²SCAN+U (U = 1 eV on Ce)", "starting_structure": "a calculated one from the Materials Project"}, "ground_state": {"method": "r²SCAN+U", "program": "dft", "energy_above_hull_meV_per_atom": 12, "band_gap_eV": 1.39, "magnetic_order": "ferromagnetic", "kind_of_order_is_decided_in_this_method": false}, "notes_on_the_results": {"notes": ["With 2% less and more volume (steps of 0.02 in ln V), and the shape and atoms relaxed, in the same magnetic order, the pressure changes by +2.20 and −2.06 GPa, which is a bulk modulus of 106 GPa. Each 1% of volume changes a by 0.33%, b by 0.15% and c by 0.52%, and the angles too.", "The r²SCAN+U gap changes by −84 meV when squeezed and by +82 meV when stretched, so dE/d ln V is 4.13 eV and dE/dP is −38.9 meV per GPa.", "The least direct gap changes by −93 meV when squeezed and by +89 meV when stretched, so its dE/d ln V is 4.53 eV and its dE/dP is −42.5 meV per GPa.", "The integral of the spin density's size, which is 0.27 μB per atom, changes by −0.12% when squeezed and by +0.12% when stretched, so d ln m/d ln V is 0.06. The net moment doesn't change.", "The remaining notes are on the crystal's structure and ground state.", "The magnetic order is undecided, since the lowest states are too close to rank with confidence.", "The gap depends on the order: in r²SCAN+U and on the same k-points, another state, with opposed spins and no net moment, has a gap that is 0.12 eV wider."]}, "run_times": {"this_property": ["r²SCAN+U relaxation in a fixed cell, 9 runs (16 atoms, 200 k-points, spin-polarised): from 98 s (1 step) to 6.8 min (9 steps) on 16 vCPUs (AMD EPYC), summing to 34 min.", "r²SCAN+U single point with band energies, 3 runs (16 atoms, 200 k-points, spin-polarised): from 58 s (bands at 72 k-points) to 81 s (bands at 71 k-points) on 16 vCPUs (AMD EPYC), summing to 3.3 min.", "Together these used 9.9 vCPU-hours."]}}